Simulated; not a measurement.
{"material": "ZrVSi on 3C-SiC(110)", "family": "contacts to silicon carbide", "design": {"semiconductor": "3C-SiC", "face": "(110)", "contact": "ZrVSi"}, "name": "ZrVSi on 3C-SiC(110)", "semiconductor": "3C-SiC", "semiconductor_face": "(110)", "contact": "ZrVSi", "contact_structure": "relaxed from COD 9008332", "contact_space_group": "P4/nmm", "spin": "none, so any magnetic order is left out", "terminating_element": null, "segregated_element": null, "method": "Periodic cells of alternating semiconductor and contact, each with two interfaces and its own orientation of the contact, which takes the strain. The learned potential PET-MAD chose each cell's endings and arrangement. Our DFT code then relaxed all but the semiconductor's middle in r²SCAN (PAW, 480 eV). A barrier joins r²SCAN's Fermi level to the bulk's HSE06 band edges through the electrostatic potential in that middle, with spin–orbit coupling in the valence edge. It and the interface energy are means of the cell's two interfaces. The interface energy is against the bulk semiconductor and the strained contact, whose strain energy is the learned potential's, at the chemical potentials given, which are in the middle of any range that is left free, and against the pure element for any added atoms. That with no reservoir has each cell at the potentials that favour it least, of those that the two crystals allow. A relaxation has settled once its forces are under 0.12 eV/Å and the next step promises under 0.03 eV, or once they are under 0.35 eV/Å and two steps have gained under 0.03 eV.", "check_against_measurements": {"summary": "This method failed its comparison with measurements on such contacts. Against 8 published barriers of cleanly laid or reacted contacts on bare 6H-SiC, it was 0.39 eV off (root mean square), and 0.18 eV too high on average. Seven more, on oxygen-covered 3C-SiC, were 0.71 eV too low. Over all 15, the difference between two contacts was 0.51 eV off, which is worse than the 0.41 eV of predicting none, and had the right sign in only 12 of 23 pairs that differ by 0.2 eV or more. Most compounds, and interface energies, are unchecked. The calculated gaps are 0.11 to 0.14 eV under the measured ones in Hara's thesis (Kyoto University). So these values are this method's, and aren't known to be a real contact's.", "properties": {}}, "notes": ["with one cell, the barrier is that of the arrangement found, and another search could give a different one", "every interface is clean and at 0 K; the search lets the outer 3 to 4 Å of each crystal mix, which for a reactive metal can take up most or all of the contact, as that may be only 11 Å thick", "the search is short and can miss the lowest arrangement, and the barriers have no image lowering or band bending", "the k-mesh is shifted to leave out the zone's centre, so states at a band's very edge aren't sampled; a negative barrier means that the Fermi level lies in the band, and its size is rough", "VASP supplied the band edges' small steps from the k-mesh to the true extrema, and the spin–orbit shift"], "electron_barrier_eV": 0.63, "hole_barrier_eV": 1.59, "hse06_band_gap_eV": 2.22, "interface_energy_J_per_m2": 2.2, "interface_energy_with_no_reservoir_J_per_m2": 3.44, "values_are": "means over the cells", "cells_without_a_result": 0, "barrier_standard_error_eV": 0.27, "barrier_standard_error_is": "from the 0.27 eV by which such a contact's cells usually scatter", "chemical_potentials_against_the_elements_eV": {"Si": -0.36, "C": -0.36, "Zr": -1.04, "V": -1.04}, "cells": [{"contact_face": "(001)", "contact_strains_percent": [4.1, -4.9], "area_angstrom2": 67.0, "formula": "C65Si95V20Zr30", "electron_barrier_eV": 0.63, "hole_barrier_eV": 1.59, "interface_energy_J_per_m2": 2.2, "k_mesh": [6, 2, 1], "largest_force_eV_per_angstrom": 0.237, "relaxation_settled": true, "thickest_mixed_layer_angstrom": 0.0, "contact_atoms": 80, "contact_atoms_over_3.6_angstrom_from_the_semiconductors": 60, "structure_from_the_learned_potential": {"lattice_angstrom": [[3.079, 4.354, 0.0], [-9.236, 8.707, 0.0], [-3.078, -0.005, 40.237]], "species": ["Zr", "Zr", "Zr", "Zr", "Zr", "Zr", "Zr", "Zr", "Zr", "Si", "Si", "Zr", "Si", "Si", "Si", "C", "C", "C", "Si", "Si", "Si", "Si", "Si", "C", "C", "Si", "Si", "Si", "C", "Si", "C", "C", "Si", "C", "C", "C", "C", "C", "C", "Si", "Si", "C", "Si", "Si", "Si", "Si", "C", "Si", "C", "Si", "C", "Si", "C", "Si", "C", "Si", "C", "Si", "C", "Si", "C", "Si", "C", "Si", "C", "Si", "C", "Si", "C", "Si", "C", "Si", "C", "Si", "C", "Si", "C", "Si", "C", "Si", "C", "Si", "C", "Si", "C", "Si", "C", "Si", "C", "Si", "C", "Si", "C", "Si", "C", "Si", "C", "Si", "C", "Si", "C", "Si", "C", "Si", "C", "Si", "C", "Si", "C", "Si", "C", "Si", "C", "Si", "C", "Si", "C", "Si", "C", "Si", "C", "Si", "C", "Si", "C", "Si", "C", "C", "C", "C", "Si", "Si", "Si", "C", "Si", "C", "C", "C", "Si", "Si", "Si", "Si", "Si", "C", "C", "Si", "Si", "Si", "Si", "Si", "Zr", "Zr", "Zr", "Zr", "Zr", "Zr", "Zr", "Zr", "Zr", "Zr", "Si", "Si", "Si", "Si", "Si", "V", "V", "V", "V", "V", "V", "V", "V", "V", "V", "Si", "Si", "Si", "Si", "Si", "Zr", "Zr", "Zr", "Zr", "Zr", "Zr", "Zr", "Zr", "Zr", "Zr", "Si", "Si", "Si", "Si", "Si", "V", "V", "V", "V", "V", "V", "V", "V", "V", "V", "Si", "Si", "Si", "Si", "Si"], "cartesian_positions_angstrom": [[-2.271, 4.486, -14.79], [-2.879, 7.937, -14.721], [-6.499, 7.249, -14.639], [1.496, 5.565, -14.644], [-7.043, 10.816, -14.59], [0.13, 3.457, -12.809], [-8.53, 8.73, -12.543], [-4.892, 9.544, -12.388], [-4.501, 5.463, -12.378], [-2.485, 3.595, -12.243], [-3.105, 7.72, -12.067], [-1.242, 6.022, -12.078], [-6.356, 7.324, -11.932], [-1.524, 1.48, -11.752], [-7.148, 11.004, -11.515], [-7.687, 9.777, -10.054], [-4.604, 5.466, -10.024], [-4.666, 9.744, -9.999], [0.006, 4.355, -10.016], [-3.074, 8.804, -9.958], [-6.168, 8.688, -9.944], [-3.031, 4.494, -9.948], [3.035, 4.346, -9.924], [-1.473, 5.489, -9.928], [1.544, 5.42, -9.907], [-4.64, 10.834, -8.51], [-4.605, 6.526, -8.514], [1.516, 2.164, -8.484], [-3.072, 7.62, -8.481], [-1.515, 6.568, -8.471], [-3.058, 3.295, -8.48], [0.001, 3.254, -8.477], [-1.539, 2.202, -8.462], [-6.179, 7.561, -8.464], [-6.161, 11.936, -8.449], [-7.7, 9.78, -6.944], [-4.615, 5.454, -6.938], [-4.628, 9.78, -6.933], [1.54, 5.447, -6.929], [-6.162, 8.685, -6.932], [0.0, 4.364, -6.934], [-1.527, 5.467, -6.92], [-3.075, 8.712, -6.932], [-0.008, -0.007, -6.918], [-3.067, 4.383, -6.927], [-4.622, 10.875, -5.394], [-6.163, 7.612, -5.387], [-1.534, 6.539, -5.384], [-3.074, 3.275, -5.393], [-4.616, 6.532, -5.392], [-3.076, 7.623, -5.389], [-7.699, 10.88, -5.395], [-6.16, 11.966, -5.386], [-1.539, 2.18, -5.388], [0.002, 3.266, -5.394], [-6.157, 8.708, -3.848], [-4.618, 9.796, -3.848], [-3.079, 4.354, -3.848], [-1.539, 5.442, -3.848], [-3.079, 8.708, -3.848], [-4.618, 5.442, -3.848], [-9.236, 8.708, -3.848], [-7.696, 9.796, -3.848], [0.0, 4.354, -3.848], [1.539, 5.442, -3.848], [-4.618, 10.884, -2.309], [-6.157, 7.619, -2.309], [-1.539, 6.531, -2.309], [-3.079, 3.265, -2.309], [-4.618, 6.531, -2.309], [-3.079, 7.619, -2.309], [-7.696, 10.884, -2.309], [-6.157, 11.973, -2.309], [-1.539, 2.177, -2.309], [0.0, 3.265, -2.309], [-6.157, 8.708, -0.77], [-4.618, 9.796, -0.77], [-3.079, 4.354, -0.77], [-1.539, 5.442, -0.77], [-3.079, 8.708, -0.77], [-4.618, 5.442, -0.77], [-9.236, 8.708, -0.77], [-7.696, 9.796, -0.77], [0.0, 4.354, -0.77], [1.539, 5.442, -0.77], [-4.618, 10.884, 0.77], [-6.157, 7.619, 0.77], [-1.539, 6.531, 0.77], [-3.079, 3.265, 0.77], [-4.618, 6.531, 0.77], [-3.079, 7.619, 0.77], [-7.696, 10.884, 0.77], [-6.157, 11.973, 0.77], [-1.539, 2.177, 0.77], [0.0, 3.265, 0.77], [-6.157, 8.708, 2.309], [-4.618, 9.796, 2.309], [-3.079, 4.354, 2.309], [-1.539, 5.442, 2.309], [-3.079, 8.708, 2.309], [-4.618, 5.442, 2.309], [-9.236, 8.708, 2.309], [-7.696, 9.796, 2.309], [0.0, 4.354, 2.309], [1.539, 5.442, 2.309], [-4.618, 10.884, 3.848], [-6.157, 7.619, 3.848], [-1.539, 6.531, 3.848], [-3.079, 3.265, 3.848], [-4.618, 6.531, 3.848], [-3.079, 7.619, 3.848], [-7.696, 10.884, 3.848], [-6.157, 11.973, 3.848], [-1.539, 2.177, 3.848], [0.0, 3.265, 3.848], [-6.157, 8.711, 5.381], [-4.616, 9.794, 5.381], [-3.078, 4.347, 5.391], [-1.543, 5.441, 5.398], [-3.076, 8.707, 5.382], [-4.615, 5.439, 5.402], [-9.245, 8.712, 5.391], [-7.701, 9.794, 5.388], [0.005, 4.362, 5.391], [1.54, 5.456, 5.383], [-4.626, 10.902, 6.906], [-6.148, 7.602, 6.909], [-3.066, 7.602, 6.921], [-6.175, 11.95, 6.926], [-3.093, 3.24, 6.929], [-1.527, 2.191, 6.944], [1.532, 2.17, 6.941], [-4.626, 6.531, 6.946], [0.01, 3.268, 6.946], [-1.543, 6.501, 6.978], [-7.689, 9.708, 8.37], [-4.613, 9.798, 8.386], [1.571, 5.483, 8.418], [0.028, 4.457, 8.417], [-3.077, 4.381, 8.411], [-3.108, 8.724, 8.411], [-6.142, 8.685, 8.435], [3.048, 4.354, 8.457], [-1.56, 5.412, 8.48], [-4.594, 5.479, 8.536], [-3.983, 6.766, 10.012], [-4.301, 10.52, 10.112], [-7.831, 9.945, 10.24], [-3.258, 3.136, 10.413], [0.438, 3.41, 10.604], [-1.363, 1.452, 10.653], [-1.624, 5.236, 10.821], [-2.258, 8.901, 11.005], [-5.891, 8.233, 11.219], [-6.195, 11.89, 11.265], [-3.787, 6.718, 13.002], [-4.31, 10.306, 13.108], [-3.189, 3.172, 13.111], [-7.978, 9.519, 13.173], [0.534, 4.103, 13.218], [-1.008, 1.929, 13.985], [-6.435, 11.658, 14.004], [-5.857, 8.121, 13.964], [-2.238, 8.882, 13.887], [-1.672, 5.375, 13.885], [0.2, 5.837, 15.671], [0.883, 2.438, 15.695], [-7.686, 7.712, 15.724], [-4.046, 8.5, 15.689], [-3.496, 4.955, 15.652], [-1.325, 3.676, 15.755], [2.43, 4.626, 15.809], [-6.163, 9.885, 15.767], [-5.601, 6.308, 15.714], [-1.95, 7.126, 15.71], [-3.167, 3.231, 17.475], [0.558, 4.15, 17.508], [-8.021, 9.433, 17.524], [-4.346, 10.263, 17.502], [-3.775, 6.717, 17.471], [-0.976, 1.985, 18.333], [-6.486, 11.598, 18.339], [-5.894, 8.075, 18.322], [-2.235, 8.897, 18.304], [-1.622, 5.422, 18.308], [-3.127, 3.28, 20.364], [0.596, 4.196, 20.388], [-8.043, 9.403, 20.394], [-4.399, 10.21, 20.377], [-3.789, 6.711, 20.355], [-0.935, 2.034, 21.22], [-6.507, 11.581, 21.233], [-5.948, 8.014, 21.206], [-2.252, 8.876, 21.174], [-1.582, 5.47, 21.182], [0.293, 5.95, 22.937], [0.906, 2.492, 23.0], [-7.784, 7.605, 22.995], [-4.122, 8.417, 22.921], [-3.451, 4.988, 22.875], [-1.222, 3.793, 23.019], [2.454, 4.665, 23.042], [-6.254, 9.776, 23.008], [-5.684, 6.222, 22.986], [-1.91, 7.17, 22.995], [-3.075, 3.335, 24.704], [0.614, 4.277, 24.81], [-8.034, 9.414, 24.822], [-4.45, 10.134, 24.785], [-3.81, 6.654, 24.652]]}, "structure_relaxed_in_r2scan": {"lattice_angstrom": [[3.079, 4.354, 0.0], [-9.236, 8.707, 0.0], [-2.943, 0.21, 40.215]], "species": ["Zr", "Zr", "Zr", "Zr", "Zr", "Zr", "Zr", "Zr", "Zr", "Si", "Si", "Zr", "Si", "Si", "Si", "C", "C", "C", "Si", "Si", "Si", "Si", "Si", "C", "C", "Si", "Si", "Si", "C", "Si", "C", "C", "Si", "C", "C", "C", "C", "C", "C", "Si", "Si", "C", "Si", "Si", "Si", "Si", "C", "Si", "C", "Si", "C", "Si", "C", "Si", "C", "Si", "C", "Si", "C", "Si", "C", "Si", "C", "Si", "C", "Si", "C", "Si", "C", "Si", "C", "Si", "C", "Si", "C", "Si", "C", "Si", "C", "Si", "C", "Si", "C", "Si", "C", "Si", "C", "Si", "C", "Si", "C", "Si", "C", "Si", "C", "Si", "C", "Si", "C", "Si", "C", "Si", "C", "Si", "C", "Si", "C", "Si", "C", "Si", "C", "Si", "C", "Si", "C", "Si", "C", "Si", "C", "Si", "C", "Si", "C", "Si", "C", "Si", "C", "C", "C", "C", "Si", "Si", "Si", "C", "Si", "C", "C", "C", "Si", "Si", "Si", "Si", "Si", "C", "C", "Si", "Si", "Si", "Si", "Si", "Zr", "Zr", "Zr", "Zr", "Zr", "Zr", "Zr", "Zr", "Zr", "Zr", "Si", "Si", "Si", "Si", "Si", "V", "V", "V", "V", "V", "V", "V", "V", "V", "V", "Si", "Si", "Si", "Si", "Si", "Zr", "Zr", "Zr", "Zr", "Zr", "Zr", "Zr", "Zr", "Zr", "Zr", "Si", "Si", "Si", "Si", "Si", "V", "V", "V", "V", "V", "V", "V", "V", "V", "V", "Si", "Si", "Si", "Si", "Si"], "cartesian_positions_angstrom": [[-2.192, 4.575, -14.802], [-2.823, 8.041, -14.746], [-6.415, 7.384, -14.69], [1.529, 5.628, -14.609], [-6.981, 10.906, -14.591], [0.114, 3.498, -12.841], [-8.419, 8.778, -12.569], [-4.755, 9.971, -12.259], [-4.601, 5.169, -12.217], [-2.501, 3.54, -12.306], [-3.455, 7.604, -12.102], [-1.366, 6.043, -12.034], [-5.955, 7.521, -12.02], [-1.548, 1.459, -11.778], [-7.215, 11.115, -11.491], [-7.66, 9.781, -10.08], [-4.62, 5.392, -9.968], [-4.655, 9.79, -9.956], [0.016, 4.364, -10.039], [-3.116, 8.767, -9.953], [-6.134, 8.706, -9.95], [-3.027, 4.46, -9.942], [3.039, 4.374, -9.936], [-1.488, 5.472, -9.903], [1.547, 5.431, -9.915], [-4.626, 10.866, -8.478], [-4.618, 6.508, -8.491], [1.522, 2.169, -8.485], [-3.09, 7.601, -8.472], [-1.524, 6.561, -8.455], [-3.06, 3.276, -8.472], [0.003, 3.25, -8.489], [-1.536, 2.198, -8.46], [-6.165, 7.582, -8.461], [-6.156, 11.954, -8.458], [-7.697, 9.78, -6.95], [-4.621, 5.433, -6.932], [-4.623, 9.784, -6.926], [1.539, 5.441, -6.93], [-6.153, 8.692, -6.926], [-0.0, 4.357, -6.942], [-1.532, 5.454, -6.917], [-3.084, 8.7, -6.926], [-0.009, -0.004, -6.92], [-3.07, 4.368, -6.924], [-4.619, 10.872, -5.393], [-6.162, 7.611, -5.383], [-1.536, 6.531, -5.386], [-3.074, 3.266, -5.387], [-4.621, 6.522, -5.395], [-3.082, 7.611, -5.384], [-7.696, 10.88, -5.398], [-6.156, 11.967, -5.385], [-1.539, 2.174, -5.392], [0.002, 3.261, -5.394], [-6.157, 8.708, -3.848], [-4.618, 9.796, -3.848], [-3.079, 4.354, -3.848], [-1.539, 5.442, -3.848], [-3.079, 8.708, -3.848], [-4.618, 5.442, -3.848], [-9.236, 8.708, -3.848], [-7.696, 9.796, -3.848], [0.0, 4.354, -3.848], [1.539, 5.442, -3.848], [-4.618, 10.884, -2.309], [-6.157, 7.619, -2.309], [-1.539, 6.531, -2.309], [-3.079, 3.265, -2.309], [-4.618, 6.531, -2.309], [-3.079, 7.619, -2.309], [-7.696, 10.884, -2.309], [-6.157, 11.973, -2.309], [-1.539, 2.177, -2.309], [0.0, 3.265, -2.309], [-6.157, 8.708, -0.77], [-4.618, 9.796, -0.77], [-3.079, 4.354, -0.77], [-1.539, 5.442, -0.77], [-3.079, 8.708, -0.77], [-4.618, 5.442, -0.77], [-9.236, 8.708, -0.77], [-7.696, 9.796, -0.77], [0.0, 4.354, -0.77], [1.539, 5.442, -0.77], [-4.618, 10.884, 0.77], [-6.157, 7.619, 0.77], [-1.539, 6.531, 0.77], [-3.079, 3.265, 0.77], [-4.618, 6.531, 0.77], [-3.079, 7.619, 0.77], [-7.696, 10.884, 0.77], [-6.157, 11.973, 0.77], [-1.539, 2.177, 0.77], [0.0, 3.265, 0.77], [-6.157, 8.708, 2.309], [-4.618, 9.796, 2.309], [-3.079, 4.354, 2.309], [-1.539, 5.442, 2.309], [-3.079, 8.708, 2.309], [-4.618, 5.442, 2.309], [-9.236, 8.708, 2.309], [-7.696, 9.796, 2.309], [0.0, 4.354, 2.309], [1.539, 5.442, 2.309], [-4.618, 10.884, 3.848], [-6.157, 7.619, 3.848], [-1.539, 6.531, 3.848], [-3.079, 3.265, 3.848], [-4.618, 6.531, 3.848], [-3.079, 7.619, 3.848], [-7.696, 10.884, 3.848], [-6.157, 11.973, 3.848], [-1.539, 2.177, 3.848], [0.0, 3.265, 3.848], [-6.164, 8.713, 5.375], [-4.616, 9.786, 5.388], [-3.072, 4.356, 5.388], [-1.541, 5.45, 5.39], [-3.07, 8.711, 5.38], [-4.611, 5.449, 5.41], [-9.247, 8.715, 5.392], [-7.704, 9.792, 5.385], [0.004, 4.374, 5.388], [1.541, 5.458, 5.377], [-4.643, 10.894, 6.899], [-6.153, 7.598, 6.908], [-3.059, 7.616, 6.92], [-6.169, 11.948, 6.916], [-3.081, 3.248, 6.913], [-1.518, 2.202, 6.921], [1.531, 2.186, 6.92], [-4.615, 6.535, 6.958], [0.011, 3.282, 6.941], [-1.527, 6.517, 6.953], [-7.695, 9.743, 8.353], [-4.588, 9.804, 8.446], [1.596, 5.464, 8.365], [0.038, 4.486, 8.411], [-3.056, 4.378, 8.408], [-3.081, 8.728, 8.418], [-6.19, 8.699, 8.406], [3.082, 4.333, 8.475], [-1.554, 5.426, 8.441], [-4.559, 5.49, 8.549], [-3.778, 6.908, 10.069], [-4.276, 10.91, 9.984], [-7.735, 10.127, 10.209], [-3.22, 3.219, 10.453], [0.517, 3.51, 10.705], [-1.325, 1.579, 10.543], [-1.541, 5.333, 10.76], [-2.123, 9.142, 10.98], [-5.671, 8.528, 11.091], [-6.121, 12.114, 11.292], [-3.626, 6.98, 12.961], [-4.114, 10.622, 13.016], [-3.045, 3.409, 13.115], [-7.803, 9.837, 13.074], [0.762, 4.434, 13.23], [-0.814, 2.238, 13.993], [-6.235, 11.951, 14.012], [-5.678, 8.433, 13.894], [-2.08, 9.169, 13.856], [-1.52, 5.626, 13.876], [0.379, 6.14, 15.65], [1.079, 2.751, 15.666], [-7.474, 8.033, 15.683], [-3.871, 8.801, 15.649], [-3.346, 5.205, 15.622], [-1.142, 3.976, 15.744], [2.628, 4.932, 15.788], [-5.963, 10.183, 15.721], [-5.399, 6.63, 15.658], [-1.786, 7.398, 15.671], [-2.994, 3.516, 17.438], [0.748, 4.458, 17.47], [-7.824, 9.749, 17.476], [-4.148, 10.58, 17.443], [-3.592, 7.008, 17.422], [-0.785, 2.289, 18.307], [-6.287, 11.916, 18.31], [-5.691, 8.396, 18.284], [-2.056, 9.197, 18.278], [-1.442, 5.71, 18.287], [-2.951, 3.572, 20.318], [0.784, 4.507, 20.34], [-7.837, 9.732, 20.343], [-4.188, 10.54, 20.323], [-3.602, 7.013, 20.306], [-0.747, 2.342, 21.187], [-6.3, 11.91, 21.193], [-5.734, 8.348, 21.177], [-2.06, 9.185, 21.149], [-1.403, 5.763, 21.156], [0.483, 6.237, 22.902], [1.118, 2.822, 22.956], [-7.566, 7.943, 22.944], [-3.914, 8.735, 22.899], [-3.261, 5.282, 22.852], [-1.036, 4.092, 22.984], [2.65, 4.989, 22.999], [-6.044, 10.117, 22.957], [-5.476, 6.547, 22.943], [-1.725, 7.465, 22.96], [-2.89, 3.604, 24.644], [0.802, 4.585, 24.763], [-7.82, 9.759, 24.744], [-4.241, 10.461, 24.703], [-3.617, 6.956, 24.618]]}}], "notes_on_the_results": {"notes": ["the search could add or remove atoms at the chemical potentials given, as if from a reservoir, and the interface energy includes what that gained; had the two crystals been their only source, with pure elements left over, the same cells would give 3.44 J/m², or less if those elements reacted in turn"]}, "run_times": ["structure search with the learned potential PET-MAD (210 atoms): 1,033 s on 16 vCPUs (AMD EPYC).", "r²SCAN relaxation in our DFT code (210 atoms): 2,734 s on 16 vCPUs (Intel Xeon).", "r²SCAN single point in our DFT code (210 atoms): 1,469 s on 16 vCPUs (Intel Xeon)."]}